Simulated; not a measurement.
{"formula": "V12NiSn3", "space_group": "Pmmm", "property": "electric field gradients and quadrupole couplings", "method": {"name": "r²SCAN", "program": "our DFT code", "known_error": "In our tests on 74 crystals, none a known magnet or with a U, 83 quadrupole couplings lay typically 10% from the measured ones, but small ones can be far off, and in four salts with nearly degenerate d orbitals Fe's Mössbauer splittings were mostly 1.6 to 3 times too large."}, "notes": ["The gradients are for atoms at rest. Vzz is the tensor's principal value of largest size. A coupling is the size of eQVzz/h, for the isotope's tabulated quadrupole moment Q (Stone, IAEA, INDC(NDS)-0833, 2021). A site's number counts its element's sites in the structure's order.", "Spin–orbit coupling is left out, which can move the gradients at and beside Sn. In our tests it moved some heavy elements' by next to nothing, and Bi's in Bi₂Se₃ by over half.", "The gradient at Ni is less sure than the known error says. In our repeats of gradients over 0.3 × 10²¹ V/m² that passed our other checks, our DFT code's and VASP's sizes differed by over a quarter at 17 of 48 sites of Ni and 12 of 44 of Ir, against 4% of all others.", "The remaining notes are on the crystal's structure and ground state.", "r²SCAN can give a metal moments that are too large, or that the real one lacks, and can choose the wrong order."], "caution": "Some of these results are doubtful; see the notes after them.", "values": {"sites": {"V1": {"Vzz_1e21_V_per_m2": -1.03, "asymmetry": 0.88, "Vzz_axis": "at 79° to its shortest bond (to V)", "isotope": "51V", "quadrupole_coupling_size_MHz": 1.29, "highest_NQR_line_MHz": 0.254}, "V2": {"Vzz_1e21_V_per_m2": 1.29, "asymmetry": 0.56, "Vzz_axis": "at 75° to its shortest bond (to V)", "isotope": "51V", "quadrupole_coupling_size_MHz": 1.62, "highest_NQR_line_MHz": 0.336}, "V3": {"Vzz_1e21_V_per_m2": -1.95, "asymmetry": 0.38, "Vzz_axis": "at 86° to its shortest bond (to V)", "isotope": "51V", "quadrupole_coupling_size_MHz": 2.46, "highest_NQR_line_MHz": 0.519}, "V4": {"Vzz_1e21_V_per_m2": -2.0, "asymmetry": 0.36, "Vzz_axis": "towards a neighbouring V", "isotope": "51V", "quadrupole_coupling_size_MHz": 2.51, "highest_NQR_line_MHz": 0.532}, "V5": {"Vzz_1e21_V_per_m2": 1.51, "asymmetry": 0.93, "isotope": "51V", "quadrupole_coupling_size_MHz": 1.9, "highest_NQR_line_MHz": 0.368}, "Ni": {"Vzz_1e21_V_per_m2": -0.95, "asymmetry": 0.75, "isotope": "61Ni", "quadrupole_coupling_size_MHz": 3.71, "highest_NQR_line_MHz": 2.02}, "Sn1": {"Vzz_1e21_V_per_m2": 5.98, "asymmetry": 0.08}, "Sn2": {"Vzz_1e21_V_per_m2": 0.98, "asymmetry": 0.66}}}, "structure": {"cell": {"a": 4.912, "b": 4.923, "c": 9.857}, "sites": [["V", "2m", 0, 0.2633, 0], ["V", "2n", 0, 0.2462, 0.5], ["V", "2s", 0.5, 0, 0.1163], ["V", "2s", 0.5, 0, 0.3715], ["V", "4x", 0.256, 0.5, 0.2355], ["Ni", "1f", 0.5, 0.5, 0], ["Sn", "1h", 0.5, 0.5, 0.5], ["Sn", "2q", 0, 0, 0.2484]], "relaxed_in": "r²SCAN", "starting_structure": "a guess, made by putting other elements into a known structure and scaling its cell"}, "ground_state": {"method": "r²SCAN", "program": "our DFT code", "energy_above_hull_meV_per_atom": 57, "magnetic_order": "antiferromagnetic"}, "notes_on_the_results": {"notes": ["By Löwdin's projections, V3's d orbitals hold 4.01 electrons, and dxy + dx²−y² − (dxz + dyz)/2 − dz² is +0.16, with z along the axis of Vzz; V4's d orbitals hold 4.02 electrons, and dxy + dx²−y² − (dxz + dyz)/2 − dz² is −0.14, with z along the axis of Vzz; V5's d orbitals hold 4.01 electrons, and dxy + dx²−y² − (dxz + dyz)/2 − dz² is +0.15, with z along the axis of Vzz. These counts move charge from anions to cations, so they compare only between sites with like neighbours, and to about 0.03 electron. A positive imbalance makes Vzz more positive, but uneven p orbitals, which aren't counted, often outweigh it.", "At Ni, Sn1 and Sn2, a coarser mesh of k-points may change the gradient by up to a quarter, or by 0.04 × 10²¹ V/m² where it is small.", "The gradients are those of the magnetic state, whose order, uneven filling of the orbitals or slight distortion can give a site a gradient or an asymmetry that the structure's symmetry forbids. Where it makes a site's atoms differ, the largest is given. Vzz runs from +1.05 to +1.51 at V5. An NQR line leaves out the hyperfine field of that order, which would split it.", "Where the asymmetry is near 1, Vzz's sign and axis say little.", "The remaining notes are on the crystal's structure and ground state.", "In its magnetic order, a distortion strains the crystal by up to 0.3% and shifts atoms by up to 0.08 Å, which is averaged out in the structure that is given."]}, "run_times": {"this_property": ["Our DFT code, r²SCAN single point with electric field gradients, 2 runs (16 atoms, spin-polarised): 5.9 min (360 k-points) and 7.5 min (800 k-points) on 16 vCPUs.", "Our DFT code, r²SCAN single point (16 atoms, 384 k-points, spin-polarised): 4.1 min on 16 vCPUs (AMD EPYC).", "Together these used 4.7 vCPU-hours."]}}